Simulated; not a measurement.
{"formula": "CaGe(BO3)2", "space_group": "R-3", "property": "point defect", "of": {"defect": "Al on Ge's site"}, "method": {"name": "r²SCAN supercell at one k-point, searched from several starting structures in PBEsol, relaxed in VASP, given its energies by single points in our DFT code, corrected for its size, and set against HSE06's band edges", "program": "VASP 6.6.1 for the supercells' structures, with our DFT code for their energies, our DFT code for the band edges and the permittivity, and pydefect 0.10.1 for the correction", "known_error": "Twenty-four acceptors' levels were 0.26 eV from measured ones on average, and mostly too deep, and localised holes were up to 0.8 eV too deep; formation energies were 0.5 eV off for Schottky and Frenkel pairs, nearly all in halides, and a like calculation of neutral oxygen vacancies was 0.8 eV off. All those tests but the oxygen vacancies' had VASP's energies for the supercells, and not our DFT code's. The cells weren't relaxed again in our DFT code, which would usually change the energies only slightly. A capture's relaxation and emission peak are more sensitive to that."}, "notes": ["Charges from +1 to −1 were calculated, in a supercell of 110 atoms whose images lie 10.8 Å apart. There, at one mean-value k-point, away from Γ, VASP relaxed eight defect structures with PBEsol, and then, with r²SCAN, the best at each charge that the defect held. A relaxation stops, often at its first step in the second functional, once it is predicted to gain under 4 meV more in the first or 8 meV in the second, and that gain is counted. One that runs out of steps may have up to 50 meV left. The size correction (after Kumagai and Oba) uses a static permittivity of 7.5 to 9.4 by axis.", "The remaining notes are on the crystal's structure and ground state.", "The gap in r²SCAN is typically 20 to 30% too narrow, by our tests."], "caution": "Some of these results are doubtful; see the notes after them.", "structure": {"cell": {"a": 4.708, "c": 15.637}, "sites": [["Ca", "3a", 0, 0, 0], ["Ge", "3b", 0, 0, 0.5], ["B", "6c", 0, 0, 0.2335], ["O", "18f", 0.0207, 0.4013, 0.9042]], "relaxed_in": "r²SCAN", "starting_structure": "a calculated one, made by putting other elements into a structure from the Materials Project or the Crystallography Open Database and relaxing it with the learned potential PET-OMat"}, "values": {"host_band_gap_eV": 6.7, "stable_charges": [0, -1], "further_charges_may_be_stable": true, "transition_levels": [{"charges": "0/-1", "above_valence_band_eV": 1.72, "below_conduction_band_eV": 4.98, "kind": "hole localised at the defect"}], "formation_energy_with_fermi_level_at_valence_band_top_eV": {"0": 1.59, "-1": 3.3}, "formation_energy_with_fermi_level_in_mid_gap_eV": -0.05, "growth_for_these_energies": {"favours_the_defect": "most", "chemical_potentials_from_elements_at_0_K_eV": {"Al": -6.71, "Ge": -3.25}, "in_equilibrium_with": ["the phases into which the crystal would decompose, in its place", "O₂ gas at 1000 K and 1 bar", "solid GeO₂ from the Materials Project", "solid Ca₂B₆O₁₁ from the Materials Project", "solid Ca₁₀Ge₁₆B₆O₅₁ from the Materials Project", "solid Ca₃Al₂Ge₃O₁₂ from the Materials Project"]}, "unpaired_electrons": {"0": 1, "-1": 0}, "capture_of_a_carrier": {"charge_before": 0, "captures": "electron", "zero_phonon_line_eV": 4.98, "relaxation_energy_eV": 1.33, "mean_phonon_energy_meV": 96, "huang_rhys_factor": 13.9, "classical_barrier_to_nonradiative_capture_eV": 2.5, "emission_peak_if_radiative_eV": 3.65, "emission_width_at_300_K_eV": 0.86}}, "ground_state": {"method": "r²SCAN", "program": "our DFT code", "energy_above_hull_meV_per_atom": 6, "magnetic_order": "none"}, "notes_on_the_results": {"notes": ["Aligned by the mean electrostatic potential, HSE06's valence-band top lies 0.87 eV below r²SCAN's, and its conduction-band bottom 0.34 eV above r²SCAN's, whose gap is 5.49 eV with the supercell's settings. Unless it is said below, a deep level stays put while those edges move, so its depth changes by that edge's shift.", "The formation energies and levels are from single points in our DFT code with r²SCAN, at the same k-point, on the structures that VASP relaxed: the perfect cell's and the defect's at charges of +1, 0 and −1, and also as the trapped hole distorts it. The elements' energies are our DFT code's too, as the chemical potentials are. The structures, the spins, the orbitals that decide which states count and the relaxation that follows a capture are VASP's. So are r²SCAN's own gap and band edges above, and the energy by which the perfect crystal traps a carrier, which therefore compares only roughly with the energies here.", "At the level (0/−1) the hole is localised on a single O (one with 1 Al, 1 B and 1 Ca neighbours). Its energy is taken from the orbital that it empties, in the distorted cell with that orbital filled, since r²SCAN would spread it out, and moves with the valence-band top from r²SCAN to HSE06. It isn't known whether the defect can turn positive, since no starting structure put a second hole into the first one's distortion.", "At a charge of −1, it has 6 O at 1.91 Å, where Ge had 6 O at 1.89 Å. At a charge of 0 the defect has the localised hole. 74% of its orbital is on one O, with 9% on another O nearby. The first O's bond to B, of 1.35 Å, lengthens by 0.05 Å, its bond to Al, of 1.91 Å, lengthens by 0.21 Å, and its bond to Ca, of 2.33 Å, lengthens by 0.16 Å.", "These energies put the crystal 6 meV per atom above its competing phases of other formulas, which is within the functional's error, so it is taken as level with them, which narrows the chemical potentials' range or fixes them.", "At a charge of 0 the defect can capture an electron from the conduction-band bottom, which frees 4.98 eV. The atoms then move, by 2.0 amu^½ Å in mass-weighted distance, and give 1.33 eV to phonons, so the emission peaks at 3.65 eV. Of that relaxation, 0.38 eV is the correction for the cell's size, mostly for the ions' polarisation beyond it. The motion and its forces are only those within the cell. By the forces that set off that motion, the phonons' mean energy is 96 meV, and so the Huang–Rhys factor is 14. That makes the band 0.84 eV wide at half its height in the cold, and 0.86 eV at 300 K. The two states' parabolas cross 2.5 eV up, which is the classical barrier to capture without light. Any error in HSE06's gap passes into these energies. Stiff modes rule the phonons' mean energy, so the Huang–Rhys factor is a lower bound. The electron is taken from its band's edge, though by this method it first traps itself in this crystal, by 0.91 eV, which would lower the zero-phonon line by as much. In our tests in GaN, this method's emission peaks were 0.15 to 0.9 eV too low.", "By this method a hole also traps itself in the perfect crystal, by 0.85 eV, so no more than the rest of its depth binds it to the defect.", "O₂ is taken as no richer than at 1000 K and 1 bar, and all else is at 0 K. With the Fermi level less than 3.40 eV below the conduction-band bottom its energy is below zero, so it would form until it had pushed the Fermi level back.", "Only the nearest neighbours are listed, so longer bonds may be left out. HSE06 often makes so wide a gap too narrow, by a few tenths of an eV or, in the widest, by over 2 eV, so levels may lie further from one edge or both than is given, and one just inside the true gap may be missed. The edges' error also passes into the formation energies of charged states, and of those with a shallow or localised carrier."]}, "run_times": {"this_property": ["Our DFT code, r²SCAN single point, 6 runs: from 3 s (10 atoms, 100 k-points) to 74 s (110 atoms, 1 k-point, spin-polarised) on 4 vCPUs (Intel Xeon), summing to 5.3 min.", "Our DFT code, HSE06 single point with band energies (10 atoms, 4×4×4 k-mesh, bands at 1 k-point): 20 s on 16 vCPUs (Intel Xeon).", "Our DFT code, r²SCAN single point with band energies (10 atoms, 196 k-points, bands at 4 k-points): 4 s on 4 vCPUs (AMD EPYC).", "Our DFT code, r²SCAN DFPT Γ-point phonons, permittivity and Born charges with their ground state (10 atoms, 100 k-points, further k-points of its own for the field's response): 17 s on 4 vCPUs (Intel Xeon 6975P-C).", "pydefect, finite-size charge corrections, 14 runs: 2 to 7 s each on 4 vCPUs (AMD EPYC), summing to 51 s.", "Our DFT code, r²SCAN single point with band energies (10 atoms, 196 k-points, bands at 21 k-points): 8 s on 4 vCPUs (Intel Xeon).", "Its runs, timed or not, include those on the perfect crystal, and any on an element, but not those behind its hull of competing phases."]}}